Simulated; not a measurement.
{"material": "Y₅Sn₃ on AlN(0001)", "family": "contacts to nitride semiconductors", "design": {"semiconductor": "AlN", "face": "(0001)", "contact": "Y5Sn3"}, "name": "Y₅Sn₃ on AlN(0001)", "semiconductor": "AlN", "semiconductor_face": "(0001)", "contact": "Y5Sn3", "contact_structure": "relaxed from COD 1527516", "contact_space_group": "P6_3/mcm", "spin": "none, so any magnetic order is left out", "terminating_element": null, "segregated_element": null, "method": "Periodic cells of alternating semiconductor and contact, each with two interfaces and its own orientation of the contact, which takes the strain. The learned potential PET-MAD chose each cell's endings and arrangement. Our DFT code then relaxed all but the semiconductor's middle in r²SCAN (PAW, 480 eV). A barrier joins r²SCAN's Fermi level to the bulk's HSE06 band edges through the electrostatic potential in that middle, with spin–orbit coupling in the valence edge. It is the named face's, and the interface energy is the mean of that face's and the opposite one's. The interface energy is against the bulk semiconductor and the strained contact, whose strain energy is the learned potential's, at the chemical potentials given, which are in the middle of any range that is left free, and against the pure element for any added atoms. That with no reservoir has each cell at the potentials that favour it least, of those that the two crystals allow. A relaxation has settled once its forces are under 0.12 eV/Å and the next step promises under 0.03 eV, or once they are under 0.35 eV/Å and two steps have gained under 0.03 eV.", "check_against_measurements": {"summary": "This method failed its comparison with measurements on such contacts. Against published electron barriers of 13 contacts on GaN and AlN, it was 1.16 eV off (root mean square), though studies of n-type and p-type layers differ by more than that among themselves. Within one study, the difference between two contacts was 1.00 eV off, which is worse than the 0.42 eV of predicting none. AlGaN₂, BN, most compounds and interface energies are unchecked. That comparison came before the search was made to favour stoichiometric faces, and a rerun of most of its cases was still worse than predicting none. The calculated gaps of GaN and AlN are 3.15 and 5.61 eV, against a measured 3.43 (Liu et al., MRS Proceedings) and 6.02 (Physical Review B 82, 075208, 2010). So these values are this method's, and aren't known to be a real contact's.", "properties": {}}, "notes": ["on this polar face the barrier is rough, as the potential's slope in the semiconductor's middle is followed in a straight line to the face", "every interface is clean and at 0 K; the search lets the outer 3 to 4 Å of each crystal mix, which for a reactive metal can take up most or all of the contact, as that may be only 11 Å thick", "the search is short and can miss the lowest arrangement, and the barriers have no image lowering or band bending", "the k-mesh is shifted to leave out the zone's centre, so states at a band's very edge aren't sampled; a negative barrier means that the Fermi level lies in the band, and its size is rough", "VASP supplied the band edges' small steps from the k-mesh to the true extrema, and the spin–orbit shift", "in choosing the cells, any more or less N than a stoichiometric face has was priced at whichever end of the semiconductor's range of chemical potentials favours it least", "the search could add or remove outer atoms, so the element that meets the contact needn't be the one that usually ends this face"], "caution": "Some of these results are doubtful; see the notes after them.", "electron_barrier_eV": 2.14, "hole_barrier_eV": 3.47, "hse06_band_gap_eV": 5.61, "interface_energy_J_per_m2": 1.33, "interface_energy_with_no_reservoir_J_per_m2": 1.71, "values_are": "means over the cells", "cells_without_a_result": 0, "barrier_standard_error_eV": 0.27, "barrier_standard_error_is": "from the 0.27 eV by which such a contact's cells usually scatter", "chemical_potentials_against_the_elements_eV": {"Al": -1.63, "N": -1.63, "Y": -0.75, "Sn": -1.25}, "cells": [{"contact_face": "(0001)", "contact_strains_percent": [4.0, 4.0], "area_angstrom2": 75.2, "formula": "Al80N82Sn17Y28", "electron_barrier_eV": 2.14, "hole_barrier_eV": 3.47, "interface_energy_J_per_m2": 1.33, "rough_electron_barrier_at_the_opposite_face_eV": 2.77, "k_mesh": [4, 4, 1], "largest_force_eV_per_angstrom": 0.075, "relaxation_settled": true, "thickest_mixed_layer_angstrom": 1.5, "contact_atoms": 45, "contact_atoms_over_3.6_angstrom_from_the_semiconductors": 29, "structure_from_the_learned_potential": {"lattice_angstrom": [[9.318, 0.0, 0.0], [-4.659, 8.069, 0.0], [3.471, 0.384, 40.387]], "species": ["Sn", "Sn", "Y", "Y", "Y", "Sn", "Sn", "N", "Sn", "Y", "Y", "Y", "Y", "Y", "N", "N", "N", "N", "N", "N", "N", "N", "N", "Al", "Al", "Al", "Al", "Al", "Al", "Al", "Al", "Al", "N", "N", "N", "N", "N", "N", "N", "N", "N", "Al", "Al", "Al", "Al", "Al", "Al", "Al", "Al", "Al", "N", "N", "N", "N", "N", "N", "N", "N", "N", "Al", "Al", "Al", "Al", "Al", "Al", "Al", "Al", "Al", "N", "N", "N", "N", "N", "N", "N", "N", "N", "Al", "Al", "Al", "Al", "Al", "Al", "Al", "Al", "Al", "N", "N", "N", "N", "N", "N", "N", "N", "N", "Al", "Al", "Al", "Al", "Al", "Al", "Al", "Al", "Al", "N", "N", "N", "N", "N", "N", "N", "N", "N", "Al", "Al", "Al", "Al", "Al", "Al", "Al", "Al", "Al", "N", "N", "N", "N", "N", "N", "N", "N", "N", "Al", "Al", "Al", "Al", "Al", "Al", "Al", "Al", "Al", "N", "N", "N", "N", "N", "N", "N", "N", "N", "Al", "Al", "Al", "Al", "Al", "Al", "Al", "Al", "Al", "N", "N", "N", "N", "N", "N", "N", "N", "N", "Al", "Al", "Al", "Al", "Al", "Al", "Al", "Al", "Y", "Sn", "Sn", "Sn", "Y", "Y", "Y", "Y", "Y", "Y", "Y", "Sn", "Sn", "Sn", "Y", "Y", "Sn", "Sn", "Sn", "Y", "Y", "Y", "Y", "Y", "Sn", "Y", "Sn", "Sn", "Y", "Y", "Y", "Y"], "cartesian_positions_angstrom": [[5.626, 5.341, -15.316], [4.783, -0.111, -15.293], [7.608, 1.762, -15.246], [1.518, 0.22, -15.057], [2.75, 6.427, -15.061], [1.113, 3.388, -14.746], [6.16, 3.597, -13.156], [8.182, 0.162, -13.588], [2.963, 0.129, -12.363], [6.054, 0.507, -12.496], [-0.538, 5.396, -12.684], [-0.109, 1.698, -12.18], [3.166, 3.285, -12.06], [4.887, 6.343, -12.094], [3.174, 5.342, -10.486], [4.604, 2.678, -10.284], [-3.147, 5.435, -10.28], [1.559, 2.666, -10.373], [6.194, 0.005, -10.313], [-1.482, 2.607, -10.325], [0.018, 0.014, -10.36], [-0.03, 5.376, -10.448], [3.072, 0.004, -10.157], [1.526, 4.504, -9.775], [-0.009, 7.154, -9.714], [4.694, 4.463, -9.642], [3.081, 7.174, -9.726], [6.212, 1.814, -9.684], [3.103, 1.769, -9.58], [-3.103, 7.178, -9.584], [-1.586, 4.455, -9.764], [0.028, 1.789, -9.513], [1.554, 4.491, -7.862], [4.654, 4.485, -7.771], [3.112, 7.168, -7.831], [-0.006, 7.16, -7.81], [6.219, 1.792, -7.791], [3.098, 1.793, -7.721], [-3.116, 7.178, -7.725], [-1.551, 4.474, -7.837], [0.012, 1.786, -7.698], [3.097, 5.383, -7.19], [1.548, 8.059, -7.199], [-0.005, 5.371, -7.208], [-1.546, 8.057, -7.147], [4.669, 2.69, -7.163], [6.221, 5.369, -7.177], [1.563, 2.719, -7.142], [4.646, 8.048, -7.131], [7.751, 2.704, -7.166], [-0.01, -0.006, -5.258], [-1.56, 2.696, -5.283], [-3.105, 5.372, -5.286], [3.106, 0.001, -5.267], [1.553, 2.7, -5.271], [0.003, 5.376, -5.307], [6.212, -0.006, -5.298], [4.665, 2.691, -5.279], [3.1, 5.382, -5.298], [3.095, 7.168, -4.672], [6.213, 1.787, -4.677], [4.656, 4.485, -4.679], [-3.104, 7.166, -4.675], [-0.006, 1.798, -4.675], [-1.552, 4.485, -4.676], [0.0, 7.171, -4.681], [3.11, 1.796, -4.671], [1.554, 4.49, -4.67], [3.106, 7.173, -2.781], [6.212, 1.793, -2.781], [4.659, 4.483, -2.781], [-3.106, 7.173, -2.781], [0.0, 1.793, -2.781], [-1.553, 4.483, -2.781], [0.0, 7.173, -2.781], [3.106, 1.793, -2.781], [1.553, 4.483, -2.781], [0.0, 0.0, -2.193], [-1.553, 2.69, -2.193], [-3.106, 5.38, -2.193], [3.106, 0.0, -2.193], [1.553, 2.69, -2.193], [0.0, 5.38, -2.193], [6.212, 0.0, -2.193], [4.659, 2.69, -2.193], [3.106, 5.38, -2.193], [0.0, 0.0, -0.294], [-1.553, 2.69, -0.294], [-3.106, 5.38, -0.294], [3.106, 0.0, -0.294], [1.553, 2.69, -0.294], [0.0, 5.38, -0.294], [6.212, 0.0, -0.294], [4.659, 2.69, -0.294], [3.106, 5.38, -0.294], [3.106, 7.173, 0.294], [6.212, 1.793, 0.294], [4.659, 4.483, 0.294], [-3.106, 7.173, 0.294], [0.0, 1.793, 0.294], [-1.553, 4.483, 0.294], [0.0, 7.173, 0.294], [3.106, 1.793, 0.294], [1.553, 4.483, 0.294], [3.106, 7.173, 2.193], [6.212, 1.793, 2.193], [4.659, 4.483, 2.193], [-3.106, 7.173, 2.193], [0.0, 1.793, 2.193], [-1.553, 4.483, 2.193], [0.0, 7.173, 2.193], [3.106, 1.793, 2.193], [1.553, 4.483, 2.193], [0.0, 0.0, 2.781], [-1.553, 2.69, 2.781], [-3.106, 5.38, 2.781], [3.106, 0.0, 2.781], [1.553, 2.69, 2.781], [0.0, 5.38, 2.781], [6.212, 0.0, 2.781], [4.659, 2.69, 2.781], [3.106, 5.38, 2.781], [0.001, 0.003, 4.7], [-1.548, 2.686, 4.692], [-3.112, 5.381, 4.683], [3.1, 0.005, 4.688], [1.552, 2.686, 4.685], [0.002, 5.375, 4.708], [6.215, 0.004, 4.69], [4.654, 2.695, 4.704], [3.11, 5.383, 4.689], [3.106, 7.174, 5.258], [6.212, 1.796, 5.248], [4.66, 4.493, 5.271], [-3.103, 7.17, 5.267], [0.007, 1.796, 5.27], [-1.568, 4.482, 5.25], [-0.006, 7.184, 5.249], [3.096, 1.793, 5.268], [1.567, 4.472, 5.249], [-1.571, 4.483, 7.161], [6.218, 1.792, 7.165], [-3.089, 7.17, 7.176], [-0.007, 7.189, 7.167], [1.571, 4.465, 7.17], [3.095, 7.18, 7.18], [3.087, 1.788, 7.194], [4.659, 4.502, 7.199], [0.016, 1.802, 7.205], [0.004, 5.372, 7.631], [4.655, 2.687, 7.692], [7.763, 2.694, 7.713], [6.203, 0.01, 7.72], [-4.64, 8.054, 7.737], [3.097, 5.392, 7.732], [3.092, 0.002, 7.785], [1.562, 2.694, 7.779], [-3.102, 5.399, 7.784], [0.018, 5.342, 9.5], [4.637, 8.063, 9.605], [4.67, 2.687, 9.58], [7.76, 2.695, 9.657], [6.187, 0.022, 9.691], [3.158, 0.032, 9.704], [3.084, 5.411, 9.699], [6.212, 5.302, 9.72], [1.553, 2.704, 9.831], [-0.006, 7.097, 10.108], [4.63, 4.45, 10.172], [-1.505, 4.485, 10.159], [-0.052, 1.738, 10.211], [3.102, 7.23, 10.211], [6.205, 1.831, 10.216], [1.515, 4.551, 10.28], [3.194, 1.806, 10.322], [-3.11, 7.176, 10.998], [-0.194, 5.551, 12.616], [8.366, 0.614, 12.743], [4.441, 3.472, 12.797], [1.509, 2.556, 12.89], [4.818, 0.484, 13.022], [2.809, 5.906, 13.825], [7.309, 3.313, 13.91], [0.434, 0.413, 15.71], [-0.808, 6.497, 15.845], [3.82, 2.444, 15.864], [0.858, 3.585, 15.803], [5.524, 5.346, 15.732], [6.318, 0.446, 15.799], [2.709, 5.838, 17.33], [7.335, 3.139, 17.358], [8.42, 0.452, 18.954], [4.504, 3.567, 19.003], [-0.165, 5.408, 18.994], [4.972, 0.458, 19.016], [-3.129, 6.505, 18.98], [1.554, 2.429, 18.992], [2.685, 5.846, 20.575], [7.382, 3.146, 20.642], [6.35, 0.495, 22.207], [3.934, 2.514, 22.203], [0.922, 3.53, 22.175], [5.555, 5.384, 22.229], [0.418, 0.412, 22.102], [-0.861, 6.634, 22.21], [2.665, 5.721, 23.872], [7.49, 3.22, 24.146]]}, "structure_relaxed_in_r2scan": {"lattice_angstrom": [[9.318, 0.0, 0.0], [-4.659, 8.069, 0.0], [3.348, 0.482, 40.424]], "species": ["Sn", "Sn", "Y", "Y", "Y", "Sn", "Sn", "N", "Sn", "Y", "Y", "Y", "Y", "Y", "N", "N", "N", "N", "N", "N", "N", "N", "N", "Al", "Al", "Al", "Al", "Al", "Al", "Al", "Al", "Al", "N", "N", "N", "N", "N", "N", "N", "N", "N", "Al", "Al", "Al", "Al", "Al", "Al", "Al", "Al", "Al", "N", "N", "N", "N", "N", "N", "N", "N", "N", "Al", "Al", "Al", "Al", "Al", "Al", "Al", "Al", "Al", "N", "N", "N", "N", "N", "N", "N", "N", "N", "Al", "Al", "Al", "Al", "Al", "Al", "Al", "Al", "Al", "N", "N", "N", "N", "N", "N", "N", "N", "N", "Al", "Al", "Al", "Al", "Al", "Al", "Al", "Al", "Al", "N", "N", "N", "N", "N", "N", "N", "N", "N", "Al", "Al", "Al", "Al", "Al", "Al", "Al", "Al", "Al", "N", "N", "N", "N", "N", "N", "N", "N", "N", "Al", "Al", "Al", "Al", "Al", "Al", "Al", "Al", "Al", "N", "N", "N", "N", "N", "N", "N", "N", "N", "Al", "Al", "Al", "Al", "Al", "Al", "Al", "Al", "Al", "N", "N", "N", "N", "N", "N", "N", "N", "N", "Al", "Al", "Al", "Al", "Al", "Al", "Al", "Al", "Y", "Sn", "Sn", "Sn", "Y", "Y", "Y", "Y", "Y", "Y", "Y", "Sn", "Sn", "Sn", "Y", "Y", "Sn", "Sn", "Sn", "Y", "Y", "Y", "Y", "Y", "Sn", "Y", "Sn", "Sn", "Y", "Y", "Y", "Y"], "cartesian_positions_angstrom": [[5.739, 5.271, -15.243], [4.853, -0.09, -15.307], [7.621, 1.84, -15.227], [1.469, 0.203, -15.032], [2.834, 6.433, -15.059], [1.168, 3.414, -14.731], [6.261, 3.566, -13.029], [8.327, 0.178, -13.606], [3.0, 0.18, -12.314], [6.154, 0.448, -12.49], [-0.444, 5.461, -12.719], [-0.077, 1.756, -12.199], [3.222, 3.328, -12.074], [4.908, 6.378, -12.127], [3.178, 5.344, -10.406], [4.606, 2.691, -10.203], [-3.145, 5.447, -10.214], [1.561, 2.681, -10.331], [6.205, 0.005, -10.272], [-1.486, 2.614, -10.27], [0.015, 0.015, -10.326], [-0.026, 5.382, -10.42], [3.074, 0.012, -10.093], [1.53, 4.514, -9.767], [-0.007, 7.157, -9.714], [4.695, 4.476, -9.619], [3.092, 7.166, -9.715], [6.21, 1.818, -9.673], [3.098, 1.784, -9.57], [-3.106, 7.185, -9.572], [-1.583, 4.467, -9.77], [0.028, 1.786, -9.514], [1.553, 4.492, -7.829], [4.656, 4.486, -7.729], [3.114, 7.167, -7.797], [0.001, 7.161, -7.782], [6.214, 1.796, -7.76], [3.095, 1.802, -7.694], [-3.119, 7.184, -7.693], [-1.549, 4.477, -7.811], [0.017, 1.788, -7.679], [3.098, 5.381, -7.187], [1.551, 8.063, -7.202], [-0.005, 5.374, -7.207], [-1.544, 8.063, -7.161], [4.665, 2.692, -7.162], [6.224, 5.374, -7.181], [1.563, 2.72, -7.142], [4.647, 8.053, -7.13], [7.754, 2.703, -7.175], [-0.01, -0.004, -5.245], [-1.555, 2.694, -5.272], [-3.099, 5.377, -5.272], [3.112, -0.002, -5.259], [1.553, 2.704, -5.253], [-0.0, 5.376, -5.291], [6.214, -0.002, -5.286], [4.663, 2.69, -5.26], [3.101, 5.381, -5.28], [3.097, 7.169, -4.678], [6.214, 1.79, -4.687], [4.661, 4.485, -4.689], [-3.103, 7.17, -4.684], [-0.003, 1.798, -4.682], [-1.551, 4.484, -4.684], [0.004, 7.17, -4.69], [3.109, 1.794, -4.683], [1.551, 4.493, -4.678], [3.106, 7.173, -2.781], [6.212, 1.793, -2.781], [4.659, 4.483, -2.781], [-3.106, 7.173, -2.781], [0.0, 1.793, -2.781], [-1.553, 4.483, -2.781], [0.0, 7.173, -2.781], [3.106, 1.793, -2.781], [1.553, 4.483, -2.781], [0.0, 0.0, -2.193], [-1.553, 2.69, -2.193], [-3.106, 5.38, -2.193], [3.106, 0.0, -2.193], [1.553, 2.69, -2.193], [0.0, 5.38, -2.193], [6.212, 0.0, -2.193], [4.659, 2.69, -2.193], [3.106, 5.38, -2.193], [0.0, 0.0, -0.294], [-1.553, 2.69, -0.294], [-3.106, 5.38, -0.294], [3.106, 0.0, -0.294], [1.553, 2.69, -0.294], [0.0, 5.38, -0.294], [6.212, 0.0, -0.294], [4.659, 2.69, -0.294], [3.106, 5.38, -0.294], [3.106, 7.173, 0.294], [6.212, 1.793, 0.294], [4.659, 4.483, 0.294], [-3.106, 7.173, 0.294], [0.0, 1.793, 0.294], [-1.553, 4.483, 0.294], [0.0, 7.173, 0.294], [3.106, 1.793, 0.294], [1.553, 4.483, 0.294], [3.106, 7.173, 2.193], [6.212, 1.793, 2.193], [4.659, 4.483, 2.193], [-3.106, 7.173, 2.193], [0.0, 1.793, 2.193], [-1.553, 4.483, 2.193], [0.0, 7.173, 2.193], [3.106, 1.793, 2.193], [1.553, 4.483, 2.193], [0.0, 0.0, 2.781], [-1.553, 2.69, 2.781], [-3.106, 5.38, 2.781], [3.106, 0.0, 2.781], [1.553, 2.69, 2.781], [0.0, 5.38, 2.781], [6.212, 0.0, 2.781], [4.659, 2.69, 2.781], [3.106, 5.38, 2.781], [0.002, 0.001, 4.688], [-1.55, 2.686, 4.684], [-3.11, 5.377, 4.675], [3.104, 0.001, 4.678], [1.553, 2.684, 4.677], [0.002, 5.376, 4.693], [6.214, 0.001, 4.677], [4.656, 2.691, 4.692], [3.11, 5.38, 4.682], [3.105, 7.173, 5.268], [6.213, 1.792, 5.263], [4.662, 4.488, 5.282], [-3.103, 7.165, 5.271], [0.006, 1.794, 5.28], [-1.565, 4.479, 5.262], [-0.001, 7.181, 5.258], [3.098, 1.79, 5.275], [1.566, 4.471, 5.26], [-1.571, 4.477, 7.16], [6.217, 1.79, 7.166], [-3.098, 7.156, 7.161], [0.003, 7.181, 7.156], [1.578, 4.462, 7.162], [3.098, 7.174, 7.171], [3.09, 1.79, 7.178], [4.658, 4.491, 7.194], [0.011, 1.8, 7.195], [0.007, 5.366, 7.652], [4.654, 2.677, 7.739], [7.761, 2.69, 7.752], [6.208, 0.007, 7.75], [-4.639, 8.05, 7.755], [3.104, 5.39, 7.762], [3.092, -0.007, 7.774], [1.561, 2.688, 7.802], [-3.105, 5.39, 7.816], [0.022, 5.342, 9.508], [4.633, 8.058, 9.605], [4.657, 2.663, 9.618], [7.763, 2.692, 9.677], [6.194, 0.009, 9.692], [3.161, 0.01, 9.64], [3.092, 5.408, 9.702], [6.215, 5.287, 9.724], [1.549, 2.707, 9.793], [-0.011, 7.102, 10.125], [4.64, 4.434, 10.219], [-1.501, 4.484, 10.191], [-0.041, 1.729, 10.23], [3.11, 7.226, 10.242], [6.208, 1.824, 10.287], [1.528, 4.537, 10.26], [3.157, 1.756, 10.354], [-3.068, 7.196, 11.008], [-0.218, 5.575, 12.608], [8.39, 0.619, 12.723], [4.42, 3.618, 12.836], [1.545, 2.492, 12.911], [4.744, 0.575, 13.014], [2.72, 5.972, 13.88], [7.277, 3.302, 13.908], [0.425, 0.525, 15.784], [-0.889, 6.636, 15.823], [3.797, 2.538, 15.87], [0.806, 3.714, 15.779], [5.474, 5.404, 15.748], [6.316, 0.531, 15.786], [2.671, 5.946, 17.329], [7.317, 3.242, 17.35], [8.342, 0.552, 18.981], [4.48, 3.694, 18.997], [-0.184, 5.468, 18.989], [4.926, 0.555, 19.006], [-3.132, 6.647, 19.003], [1.525, 2.518, 18.995], [2.63, 5.935, 20.597], [7.332, 3.215, 20.664], [6.342, 0.583, 22.267], [3.843, 2.525, 22.159], [0.848, 3.679, 22.197], [5.515, 5.45, 22.223], [0.401, 0.509, 22.132], [-0.867, 6.682, 22.192], [2.67, 5.823, 23.896], [7.368, 3.336, 24.173]]}}], "notes_on_the_results": {"notes": ["in its cell the two crystals have mixed, so the interface isn't abrupt: the barrier there is that of the mixed layer found, and not of the contact's own crystal and face, and the interface energy includes the heat of that reaction, as far as this thin cell and short search let it go", "the search could add or remove atoms at the chemical potentials given, as if from a reservoir, and the interface energy includes what that gained; had the two crystals been their only source, with pure elements left over, the same cells would give 1.71 J/m², or less if those elements reacted in turn"]}, "run_times": ["structure search with the learned potential PET-MAD (207 atoms): 616 s on 16 vCPUs (Intel Xeon).", "r²SCAN relaxation in our DFT code (207 atoms): 440 s on 16 vCPUs (AMD EPYC).", "r²SCAN single point in our DFT code (207 atoms): 891 s on 16 vCPUs (AMD EPYC)."]}